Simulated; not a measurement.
{"formula": "Nb3Mo5", "space_group": "Im-3m", "property": "plasma frequency and Fermi velocity", "method": {"name": "r²SCAN", "program": "The DFT code and BoltzTraP2 26.3.1", "known_error": "In our tests on 28 metals, its plasma frequencies missed the measured ones by 13% in the median and were mostly too high, most of all in the magnets Fe and FeSn, at 1.7 and 2.6 times the measured."}, "notes": ["BoltzTraP2 interpolated the bands from 2600 irreducible k-points. The sums over the Fermi surface are at 300 K, without spin–orbit coupling. The plasma frequency is Drude's, unscreened. All electrons are taken to have one mean free path λ, which isn't calculated. Correlations that make electrons heavier are left out."], "values": {"plasma_frequency_eV": 7.55, "rms_fermi_velocity_1e5_m_per_s": 8.41, "resistivity_times_mean_free_path_1e-16_ohm_m2": 7.73}, "structure": {"cell": {"a": 6.4}, "sites": [["Nb", "6b", 0, 0.5, 0.5], ["Mo", "2a", 0, 0, 0], ["Mo", "8c", 0.25, 0.25, 0.25]], "relaxed_in": "r²SCAN", "starting_structure": "a calculated one from the Alexandria database"}, "ground_state": {"method": "r²SCAN", "program": "dft", "energy_above_hull_meV_per_atom": 10, "magnetic_order": "none"}, "run_times": {"this_property": ["r²SCAN single point with band energies, 3 runs (8 atoms, 7×7×7 k-mesh): from 9 s (bands at 35 k-points) to 11 s (bands at 165 k-points) on 4 vCPUs (AMD EPYC), summing to 30 s.", "r²SCAN single point with band energies, 9 runs (8 atoms, 7×7×7 k-mesh): from 6 s (bands at 320 k-points) to 14 s (bands at 1,300 k-points) on 16 vCPUs (AMD EPYC), summing to 82 s.", "BoltzTraP2, band interpolation and Boltzmann transport, 6 runs (8 atoms, 11 bands): from 16 s (72 irreducible k-points) to 95 s (2,600 irreducible k-points) on 4 vCPUs (AMD EPYC), summing to 3.3 min.", "Together these used 37 vCPU-minutes."]}}